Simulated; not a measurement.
{"formula": "Zr2Si", "space_group": "Pnma", "property": "orbital make-up of the electronic states", "method": {"name": "r²SCAN, with Löwdin's projections of the states", "program": "our DFT code", "known_error": "In our tests on 61 crystals, our DFT code and VASP agreed within 0.05 eV on a centre and 1 point on a share nine times in ten, but another choice of orbitals often changes a share by 10 to 60% of itself, and typically moves a centre by 0.1 eV, or by 0.3 for an early metal's d and 0.7 for a metal's p."}, "notes": ["Our DFT code projects the states on free atoms' orbitals, made orthogonal by Löwdin's method, and our own script averages over energy, so counts and shares are approximate.", "A shell's centre is the mean energy of the middle 80% of its filled states, over all its element's atoms, and its marks are the means around their 10% and 90% points. Its count includes its share of the bonds, so a formally empty shell has one too.", "Energies are from the Fermi level, and states are counted down to −17 eV. A shell may have gaps between its marks, so its centre is a mean and needn't be a level. Weight in a distant band can pull a mark far out, and the centre too.", "Densities of states are of both spins, and are converged to about 5%, except beside narrow peaks and in dips. Those at the Fermi level are averaged over about 0.1 eV, so beside a steep edge they take in its tail.", "The rest of the states lies in shells that aren't named, such as most elements' outer s, or in no orbital, as between the atoms. Most metals' empty p shells aren't projected on, so their neighbours' counts and shares take in part of that weight."], "caution": "The crystal's structure or ground state is in some doubt; see the notes after the results.", "values": {"filled_shells": {"Zr 4d": {"electrons_per_atom": 3.1, "centre_eV": -1.58, "lower_mark_eV": -4.8, "upper_mark_eV": -0.3}, "Si 3p": {"electrons_per_atom": 3.1, "centre_eV": -2.61, "lower_mark_eV": -4.0, "upper_mark_eV": -1.1}}, "states_at_the_fermi_level_per_eV_per_atom": 0.73, "mean_states_per_eV_per_atom_in_ranges_from_the_fermi_level": {"−1.5 to 0 eV": 0.91, "−0.3 to 0 eV": 0.87, "0 to 0.3 eV": 0.78, "0 to 1.5 eV": 0.53}, "shares_at_the_fermi_level_percent": {"Zr 4d": 84, "Si 3p": 8, "the rest": 7}, "states_at_the_fermi_level_per_eV_per_atom_of_its_element": {"Zr 4d": 0.93, "Si 3p": 0.18}}, "structure": {"cell": {"a": 7.122, "b": 3.869, "c": 8.649}, "sites": [["Zr", "4c", 0.0429, 0.25, 0.1664], ["Zr", "4c", 0.1355, 0.25, 0.5646], ["Si", "4c", 0.2428, 0.25, 0.8669]], "relaxed_in": "r²SCAN", "starting_structure": "a calculated one from the Open Quantum Materials Database"}, "ground_state": {"method": "r²SCAN", "program": "our DFT code", "energy_above_hull_meV_per_atom": 122, "magnetic_order": "antiferromagnetic", "kind_of_order_is_decided_in_this_method": false}, "notes_on_the_results": {"notes": ["Within 1.5 eV of the Fermi level the density of states, per eV and atom and averaged over about 0.1 eV, is highest (1.62) at −0.80 eV. It stays above half of that from −1.08 to −0.08 eV. Within 1.5 eV of the Fermi level it is lowest (0.19) at −1.35 eV.", "The remaining notes are on the crystal's structure and ground state.", "The crystal's relaxation moved far from the starting structure.", "The crystal lies 122 meV per atom above another structure of this formula, a measured one (COD 2310931) in space group I4/mcm.", "The magnetic order is undecided, since the lowest states are too close to rank with confidence. DFT often gives a metal weak moments that the real one lacks, so this one's may not be real."]}, "run_times": {"this_property": ["Our DFT code, r²SCAN single point with density of states (12 atoms, 180 k-points, 1,224-point k-mesh for the density of states, spin-polarised): 2.4 min on 16 vCPUs (Intel Xeon)."]}}